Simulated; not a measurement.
{"formula": "RhSi", "space_group": "Pnma", "property": "relaxed structure and formation energy", "method": {"name": "r²SCAN", "program": "our DFT code", "known_error": "On alloys and other crystals with few anions or none in our tests, it missed measured formation enthalpies by 0.05 eV per atom and volumes by 1.5% on average."}, "notes": ["A learned potential took the relaxation's first steps, and DFT finished it. No distortion of lower symmetry was looked for, except any that an order of spins or orbitals brings, so the crystal may be unstable against one.", "The hull is built from a list of measured and predicted phases of these elements, in the same method. Most of those were relaxed by a learned potential and then loosely by DFT, which in a few left the potential's cell as it was.", "In our tests the cohesive energies of 22 transition metals missed by 0.4 eV per atom on average, and a compound carries its elements' errors in proportion.", "The states at the Fermi level are averaged over about 0.1 eV.", "The formation energy is relative to fcc Rh and diamond Si."], "structure": {"cell": {"a": 5.545, "b": 3.089, "c": 6.379}, "sites": [["Rh", "4c", 0.0021, 0.25, 0.2026], ["Si", "4c", 0.1838, 0.25, 0.5568]], "relaxed_in": "r²SCAN", "before_relaxation": {"source": "a calculated one from the Materials Project", "space_group": "Pnma", "cell": {"a": 5.549, "b": 3.088, "c": 6.388}, "sites": [["Rh", "4c", 0.0021, 0.25, 0.2028], ["Si", "4c", 0.1839, 0.25, 0.5564]]}}, "values": {"formation_energy_eV_per_atom": -0.846, "energy_above_hull_meV_per_atom": 0, "cohesive_energy_eV_per_atom": 5.9, "band_gap_eV": 0.0, "states_at_fermi_level_per_eV_per_atom": 0.27, "unenhanced_sommerfeld_coefficient_mJ_per_K2_per_mol_of_atoms": 0.64, "density_g_per_cm3": 7.96, "volume_Å3_per_atom": 13.65, "magnetic_order": "none", "dimensions_of_bonding": 3, "is_polar": false, "nearest_neighbours_Å": {"Rh–Si": 2.41}, "neighbours": {"Rh": "6 Si at 2.41 to 2.51 Å and 6 Rh (2 at 2.84, 2 at 3.01 and 2 at 3.09 Å)", "Si": "6 Rh at 2.41 to 2.51 Å and 2 Si at 2.66 Å"}, "lowest_mixture_of_other_formulas": [{"formula": "Rh4Si5", "space_group": "P2_1/m", "share_of_atoms": 0.643, "formation_energy_eV_per_atom": -0.764, "structure_is_from": "the Materials Project"}, {"formula": "Rh3Si2", "space_group": "P-3m1", "share_of_atoms": 0.357, "formation_energy_eV_per_atom": -0.858, "structure_is_from": "the Materials Project"}], "energy_above_that_mixture_meV_per_atom": -49}, "measured": ["Measured: density 8.071 g/cm³ (MnP type, X-ray density).", "Measured on RhSi (P213): formation enthalpy -122.17 kJ/mol.", "Measured on SiRh (P21/c): volume 13.04 Å³/atom (diffraction)."], "notes_on_the_results": {"notes": ["Only estimates put some other structures of this formula higher, so one may still be lower. They rest partly on a stored DFT result in VASP's r²SCAN, shifted by a fit to the scale of our DFT code's r²SCAN, and partly on a structure that a learned potential relaxed, and DFT didn't. The nearest are in space groups P2_1/c and P2_13, and are estimated to lie about 35 and 45 meV per atom higher.", "The relaxed crystal is itself among the listed phases, one from the Materials Project, and the Materials Project or the COD lists a sample in its space group.", "No lower state came from starting with parallel spins.", "It has no gap, as the valence and conduction bands overlap, by at least 0.27 eV."]}, "run_times": {"relaxation_and_ground_state": ["Our DFT code, r²SCAN single point, 5 runs (8 atoms): from 5 s (320 k-points, light settings) to 26 s (320 k-points, spin-polarised, light settings) on 4 vCPUs (AMD EPYC), summing to 68 s.", "Our DFT code, r²SCAN relaxation (8 atoms, 360 k-points, 9 steps): 16 s on 16 vCPUs (AMD EPYC).", "Our DFT code, r²SCAN single point with band energies, 2 runs (8 atoms, 396 k-points): 7 s (bands at 345 k-points) and 14 s (bands at 1,081 k-points) on 16 vCPUs (AMD EPYC).", "Our DFT code, r²SCAN single point with band energies, 2 runs (8 atoms, 396 k-points): 9 s (bands at 35 k-points) and 10 s (bands at 76 k-points) on 4 vCPUs (AMD EPYC).", "Together these used 16 vCPU-minutes."]}}